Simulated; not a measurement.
{"formula": "LuVO4", "space_group": "I4_1/a", "property": "Seebeck coefficient against doping and temperature", "of": {"carriers": "holes"}, "method": {"name": "Boltzmann equation at a constant relaxation time, on HSE06's bands with spin–orbit coupling, as our own script fitted them to its levels and r²SCAN's", "program": "The DFT code and BoltzTraP2 26.3.1"}, "notes": ["BoltzTraP2 interpolated the bands from 117 k-points that symmetry leaves distinct, and misses further points near the edges by about 1 meV.", "Each mass is that of one parabolic band with as many holes and the same conductivity or Seebeck coefficient.", "The values without an axis are for grains of all orientations side by side.", "While one sign of carrier conducts, the coefficient depends on how the relaxation time changes with energy, and not on its length. The second set of values has scattering in proportion to the density of states, which in doped crystals missed measurements by more, nearly always falling short, and sometimes had the wrong sign.", "Doping only moves the Fermi level in the static crystal's bands, which is crude at 10²¹ per cm³. Phonon drag and polarons are left out, and whether the crystal can be so doped or so heated isn't calculated.", "The remaining notes are on the crystal's structure and ground state.", "A real form can lie above another if it is made at high pressure or temperature. DFT can also misrank two forms, as r²SCAN puts rutile above anatase, and hcp Co above bcc.", "In our tests on thirteen oxides of pentavalent V, the gap in r²SCAN was from 13% narrower than the measured one to 30% wider, and more often wider."], "caution": "Some of these results are doubtful; see the notes after them.", "structure": {"origin_choice": 2, "cell": {"a": 4.97, "c": 10.992}, "sites": [["Lu", "4a", 0, 0.25, 0.125], ["V", "4b", 0, 0.25, 0.625], ["O", "16f", 0.1502, 0.006, 0.2938]], "relaxed_in": "r²SCAN", "starting_structure": "a calculated one from the Materials Project"}, "values": {"net_doping_per_cm3": [1e+18, 1e+19, 1e+20, 1e+21], "seebeck_coefficient_microvolt_per_K": {"300 K": [726, 528, 332, 158], "600 K": [815, 617, 419, 225], "900 K": [853, 655, 457, 259]}, "seebeck_coefficient_with_scattering_by_density_of_states_microvolt_per_K": {"300 K": [646, 448, 256, 102], "600 K": [756, 558, 361, 177], "900 K": [808, 610, 412, 218]}, "seebeck_coefficient_by_axis_microvolt_per_K": {"a": {"300 K": [726, 528, 334, 161], "600 K": [816, 618, 420, 226], "900 K": [852, 654, 455, 258]}, "c": {"300 K": [716, 518, 322, 135], "600 K": [804, 606, 408, 217], "900 K": [865, 667, 469, 276]}}, "conductivity_over_relaxation_time_1e18_per_ohm_m_s": {"300 K": [0.0091, 0.091, 0.9, 8.6], "600 K": [0.0079, 0.079, 0.79, 7.6], "900 K": [0.0066, 0.066, 0.66, 6.4]}, "conductivity_over_relaxation_time_by_axis_1e18_per_ohm_m_s": {"a": {"300 K": [0.012, 0.12, 1.2, 12], "600 K": [0.011, 0.11, 1.1, 10], "900 K": [0.0091, 0.091, 0.91, 8.8]}, "c": {"300 K": [0.0026, 0.026, 0.26, 2.4], "600 K": [0.002, 0.02, 0.2, 1.8], "900 K": [0.0017, 0.017, 0.17, 1.6]}}, "fermi_level_below_the_valence_band_top_eV": {"300 K": [-0.15, -0.09, -0.03, 0.05], "600 K": [-0.36, -0.24, -0.12, 0.01], "900 K": [-0.6, -0.42, -0.24, -0.05]}, "conductivity_mass_in_electron_masses": {"300 K": [3.1, 3.1, 3.1, 3.3], "600 K": [3.6, 3.6, 3.6, 3.7], "900 K": [4.2, 4.2, 4.3, 4.4]}, "seebeck_mass_in_electron_masses": {"300 K": [6.0, 6.0, 6.1, 6.6], "600 K": [6.0, 6.0, 6.0, 6.0], "900 K": [5.4, 5.4, 5.4, 5.3]}, "highest_power_factor_over_relaxation_time_1e10_W_per_m_K2_s": {"300 K": 22, "600 K": 39, "900 K": 43}, "doping_at_that_power_factor_per_cm3": {"300 K": 1e+21, "600 K": 1e+21, "900 K": 1e+21}, "seebeck_coefficient_at_that_power_factor_microvolt_per_K": {"300 K": 158, "600 K": 225, "900 K": 259}, "gap_of_these_bands_eV": 4.17}, "ground_state": {"method": "r²SCAN", "program": "dft", "energy_above_hull_meV_per_atom": 21, "magnetic_order": "none"}, "notes_on_the_results": {"notes": ["The bands are r²SCAN's, corrected by a fit to HSE06's own levels at 38 k-points. Near the edges the fit misses a point that is left out of it by about 6 meV, on average.", "The bands have a gap of 4.17 eV, against a gap of 2.93 eV in r²SCAN with spin–orbit coupling.", "Within 0.3 eV of their top, the valence bands have maxima at Γ (one valley, shared by 2 bands).", "The highest power factor is sought among the dopings of 10¹⁷ to 10²¹ per cm³ that give the coefficient the carriers' own sign, and leave the Fermi level within 0.5 eV of the gap. At 300, 600 and 900 K it is still rising at one of those limits.", "The remaining notes are on the crystal's structure and ground state.", "The crystal lies 21 meV per atom above another structure of this formula, a measured one (COD 9013518) in space group I4_1/amd."], "on_the_method": {"known_error": "In our only tests with gaps over 1 eV in r²SCAN, on three oxides and TiCoSb, whose gaps reach 2.2 eV, it fell short of all 14 measured coefficients, typically by a third."}}, "run_times": {"this_property": ["r²SCAN+SOC single point with band energies, 4 runs (12 atoms, 75 k-points): from 6 s (bands at 13 k-points) to 15 s (bands at 75 k-points) on 16 vCPUs, summing to 50 s.", "Gaussian-process model of a hybrid's correction to the bands, 3 runs: 1 to 2 s each on 4 vCPUs (AMD EPYC), summing to 4 s.", "HSE06+SOC single point with band energies, 2 runs (12 atoms, 32 k-points, light settings): 65 s (bands at 12 k-points) and 72 s (bands at 18 k-points) on 16 vCPUs (AMD EPYC).", "BoltzTraP2, band interpolation and Boltzmann transport (12 atoms, 10 bands, 117 irreducible k-points): 7 s on 4 vCPUs (AMD EPYC).", "BoltzTraP2, band interpolation and search for valleys (12 atoms, 10 bands, 117 irreducible k-points): 3 s on 4 vCPUs (AMD EPYC).", "Together these used 51 vCPU-minutes."]}}